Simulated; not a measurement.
{"material": "amorphous Hf₅₃Sr₃₀Sc₁₇ oxide", "nominal_atomic_percent": {"Hf": 20.27, "O": 61.76, "Sc": 6.5, "Sr": 11.47}, "how_its_cells_were_made": "The learned potential PET-MAD-S 1.6 cooled 6 melts of about 99 atoms (starting temperature 4200 to 4400 K) at 93 to 97 K/ps, with its pressure corrected to DFT's, to 45% of their starting temperature, and then to 300 K in a few ps. VASP, in r²SCAN+rVV10 without spin, then relaxed each glass's atoms and volume at 0 K. Springs kept the hot anions from pairing. So fast a quench leaves more disorder than a real glass has, and the composition may really crystallise or unmix.", "cell": "Number 4 of 6. One cell's values scatter about the glass's.", "atoms_in_the_cell": {"Hf": 21, "O": 63, "Sc": 6, "Sr": 12}, "structure": {"method": "A learned potential's quench, last relaxed in r²SCAN+rVV10 by our DFT code.", "cubic_cell_side_angstrom": 11.267, "positions_angstrom": {"Hf": [[1.94, 1.19, 3.32], [10.42, 6.32, 10.96], [3.94, 2.69, 8.65], [2.76, 0.0, 6.73], [4.19, 7.94, 6.71], [8.33, 1.68, 5.78], [3.41, 4.06, 3.25], [4.38, 4.8, 6.26], [7.48, 8.62, 11.04], [2.02, 11.18, 9.86], [1.31, 6.12, 4.93], [9.57, 6.49, 5.77], [2.29, 5.83, 9.22], [5.4, 5.15, 11.24], [5.86, 10.9, 8.07], [10.02, 1.59, 3.17], [7.06, 3.06, 8.71], [7.9, 10.1, 2.37], [10.48, 4.13, 7.91], [9.33, 7.16, 2.63], [5.19, 0.85, 4.2]], "O": [[1.14, 10.89, 7.98], [7.67, 7.93, 1.76], [2.96, 7.54, 8.36], [1.5, 0.71, 5.26], [0.11, 7.46, 5.99], [8.08, 6.52, 4.24], [10.62, 6.0, 3.83], [9.31, 9.11, 3.44], [4.36, 5.13, 1.8], [0.95, 4.3, 8.93], [9.16, 2.96, 4.41], [8.59, 2.8, 7.47], [3.9, 8.52, 2.08], [10.79, 7.66, 1.27], [11.06, 2.32, 7.32], [5.73, 1.49, 9.08], [4.92, 8.25, 4.82], [8.42, 0.76, 2.29], [0.59, 6.85, 9.72], [1.73, 9.36, 10.53], [3.55, 11.18, 0.2], [6.29, 10.48, 3.58], [6.05, 7.13, 10.8], [0.13, 4.8, 6.2], [9.81, 4.58, 9.99], [0.29, 0.19, 2.71], [3.48, 6.09, 10.73], [8.98, 5.39, 7.28], [1.57, 7.89, 3.75], [3.66, 2.18, 4.1], [9.28, 5.48, 1.42], [5.16, 1.21, 1.96], [0.23, 0.55, 10.47], [4.67, 3.4, 10.56], [2.57, 4.2, 5.26], [7.55, 0.17, 7.05], [6.25, 9.87, 1.01], [6.71, 10.02, 9.69], [5.05, 4.73, 4.34], [3.77, 10.83, 8.55], [6.92, 4.72, 9.73], [6.84, 4.23, 1.12], [5.43, 6.33, 6.92], [2.67, 9.35, 6.04], [0.57, 5.11, 0.7], [8.75, 10.1, 0.47], [5.53, 3.4, 7.32], [5.74, 8.96, 7.51], [0.57, 2.71, 3.78], [2.49, 2.59, 1.8], [3.46, 4.57, 8.14], [2.78, 2.03, 7.16], [8.85, 8.06, 6.66], [8.3, 2.25, 10.15], [3.05, 6.5, 5.84], [6.66, 2.01, 4.77], [1.78, 5.22, 3.09], [3.34, 10.9, 3.44], [4.79, 0.12, 6.09], [10.05, 2.93, 1.56], [9.57, 0.4, 4.91], [8.95, 7.55, 10.19], [2.67, 1.91, 10.04]], "Sc": [[8.57, 3.86, 0.2], [3.87, 1.93, 0.52], [11.13, 4.51, 2.45], [3.22, 8.91, 4.0], [4.54, 10.43, 1.76], [1.19, 2.79, 5.94]], "Sr": [[11.24, 9.77, 4.8], [7.27, 4.09, 3.5], [2.06, 6.96, 1.41], [9.93, 0.66, 8.66], [5.68, 6.98, 2.94], [7.35, 6.8, 8.34], [0.61, 2.93, 10.94], [11.11, 10.0, 0.79], [7.2, 9.22, 5.52], [6.96, 0.75, 0.07], [0.72, 8.52, 8.08], [4.13, 8.63, 10.28]]}}, "density": {"method": "The volume that VASP's r²SCAN+rVV10 gave after the learned potential's quench.", "known_error": "It was 4% from the measured density (root mean square) in 45 oxide glasses and dense films.", "g_per_cm3": 7.06}, "thermal_conductivity": {"method": "Calculated by the harmonic theory of Allen and Feldman, in r²SCAN+rVV10 without spin, by our plane-wave PAW DFT code. That relaxed the cell's atoms again at its volume, to 0.003 eV/Å, and found its force constants by perturbation theory, at 500 eV and Γ. They were interpolated to 4×4×4 wavevectors, with the long-ranged forces of the Born charges. A mode's diffusivity sums its couplings to the others by the heat flux, and we gave that sum's delta function a Gaussian's standard deviation of 1 meV, which is four spacings of the lower half of the modes. The modes have Bose–Einstein statistics, and the structure is frozen at every temperature. Anharmonicity, the long free paths of sound waves, any electrons' heat and a film's interfaces are left out.", "known_error": "It usually reads low, and it failed its check on films. For about 55 bulk oxide glasses at room temperature, it gave a median 0.8 of the measured value, and 0.65 to 1.1 for eight in ten. About a quarter of those were measured as diffusivities, which we multiplied by our own heat capacities. For 19 oxide and nitride films the median was 0.8 too, but that range was 0.5 to 1.6, and it predicted the changes between one laboratory's films no better than assuming none. In–Zn and In–Ga–Zn oxides read 0.45 to 0.75, and no oxide of Hf or Zr could be checked. Other temperatures are nearly unchecked, and the cold values can be much lower still, as Si₃N₄'s was at 100 K.", "at_300_k_w_per_m_k": 0.723, "along_x_y_and_z_at_300_k_w_per_m_k": [0.705, 0.726, 0.738], "by_temperature_w_per_m_k": {"100 K": 0.386, "150 K": 0.516, "200 K": 0.611, "250 K": 0.677, "300 K": 0.723, "400 K": 0.779, "500 K": 0.81, "600 K": 0.828}}, "dielectric_response": {"method": "Perturbation theory in r²SCAN+rVV10 by our DFT code, on a shifted 2×2×2 mesh, with the ions' part from the harmonic modes at Γ. One soft mode can dominate that part in a cell.", "known_error": "These weren't themselves checked against measurements. In 356 oxide cells both constants were a median 2% above those of a method in VASP, whose static constant erred by about 25% against measured oxides. That one was 1.6 to 1.8 times too high for five of nine films with much La or Zr, and only 0.4 to 0.6 of the four highest measured constants, those of Nb₂O₅, SrTa₂O₆, LaLuO₃ and a bismuth borate.", "electronic_dielectric_constant": 3.89, "static_dielectric_constant": 17.0, "mean_born_charges_e": {"Hf": 4.78, "O": -2.42, "Sc": 3.54, "Sr": 2.56}}, "run_times": ["r²SCAN+rVV10 relaxation, perturbation theory with a field and Allen–Feldman sums in our DFT code (102 atoms): 858 s on 16 vCPUs (AMD EPYC)."]}